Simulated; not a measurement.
{"material": "α-FeSi₂ on H-terminated diamond(001)", "family": "contacts to diamond", "design": {"semiconductor": "diamond", "face": "(001)", "contact": "alpha-FeSi2", "termination": "H"}, "name": "α-FeSi₂ on H-terminated diamond(001)", "semiconductor": "diamond", "semiconductor_face": "(001)", "contact": "alpha-FeSi2", "contact_structure": "tetragonal", "contact_space_group": "P4/mmm", "spin": "none, so any magnetic order is left out", "terminating_element": "H", "segregated_element": null, "method": "Periodic cells of alternating semiconductor and contact, each with two interfaces and its own orientation of the contact, which takes the strain. The learned potential PET-MAD chose each cell's endings and arrangement. Our DFT code then relaxed all but the semiconductor's middle in r²SCAN (PAW, 480 eV). A barrier joins r²SCAN's Fermi level to the bulk's HSE06 band edges through the electrostatic potential in that middle, with spin–orbit coupling in the valence edge. It and the interface energy are means of the cell's two interfaces. The interface energy is against the bulk semiconductor and the strained contact, whose strain energy is the learned potential's, at the chemical potentials given, which are in the middle of any range that is left free, and against the pure element for any added atoms. That with no reservoir has each cell at the potentials that favour it least, of those that the two crystals allow. A relaxation has settled once its forces are under 0.12 eV/Å and the next step promises under 0.03 eV, or once they are under 0.35 eV/Å and two steps have gained under 0.03 eV.", "check_against_measurements": {"summary": "This method failed its comparison with measurements on such contacts. Against published hole barriers of 38 contacts on bare or terminated diamond, it was 0.62 eV off (root mean square), and 0.31 eV too high on average. The difference between two contacts or terminations was 0.66 eV off, which ties with the 0.67 eV of predicting none. Compounds and interface energies are unchecked. That comparison came before terminated faces were made to keep their order, and a rerun of most of those cases was no better. The calculated gap is 5.30 eV, against a measured 5.47 (as quoted by Baumann and Nemanich, Journal of Applied Physics 83, 2072, 1998). So these values are this method's, and aren't known to be a real contact's.", "properties": {}}, "notes": ["with one cell, the barrier is that of the arrangement found, and another search could give a different one", "every interface is clean and at 0 K; the search lets the outer 3 to 4 Å of each crystal mix, which for a reactive metal can take up most or all of the contact, as that may be only 11 Å thick", "the search is short and can miss the lowest arrangement, and the barriers have no image lowering or band bending", "the k-mesh is shifted to leave out the zone's centre, so states at a band's very edge aren't sampled; a negative barrier means that the Fermi level lies in the band, and its size is rough", "VASP supplied the band edges' small steps from the k-mesh to the true extrema, and the spin–orbit shift", "each face has one terminating atom for each of its outer atoms, and the search favoured arrangements that keep that layer on it under the contact"], "electron_barrier_eV": 2.57, "hole_barrier_eV": 2.73, "hse06_band_gap_eV": 5.3, "interface_energy_J_per_m2": 3.16, "interface_energy_with_no_reservoir_J_per_m2": 3.37, "values_are": "means over the cells", "cells_without_a_result": 0, "barrier_standard_error_eV": 0.14, "barrier_standard_error_is": "from the 0.14 eV by which such a contact's cells usually scatter", "chemical_potentials_against_the_elements_eV": {"C": 0.0, "Fe": -0.32, "Si": -0.16}, "cells": [{"contact_face": "(100)", "contact_strains_percent": [-1.3, -6.2], "area_angstrom2": 25.4, "formula": "C72H8Fe12Si20", "electron_barrier_eV": 2.57, "hole_barrier_eV": 2.73, "interface_energy_J_per_m2": 3.16, "k_mesh": [6, 6, 1], "largest_force_eV_per_angstrom": 0.269, "relaxation_settled": true, "thickest_mixed_layer_angstrom": 0.0, "contact_atoms": 32, "contact_atoms_over_3.6_angstrom_from_the_semiconductors": 28, "structure_from_the_learned_potential": {"lattice_angstrom": [[5.035, 0.0, 0.0], [0.0, 5.035, 0.0], [-2.508, 1.265, 32.782]], "species": ["Fe", "Fe", "Si", "Si", "Si", "Si", "Fe", "Fe", "H", "H", "H", "H", "C", "C", "C", "C", "C", "C", "C", "C", "C", "C", "C", "C", "C", "C", "C", "C", "C", "C", "C", "C", "C", "C", "C", "C", "C", "C", "C", "C", "C", "C", "C", "C", "C", "C", "C", "C", "C", "C", "C", "C", "C", "C", "C", "C", "C", "C", "C", "C", "C", "C", "C", "C", "C", "C", "C", "C", "C", "C", "C", "C", "C", "C", "C", "C", "C", "C", "C", "C", "C", "C", "C", "C", "H", "H", "H", "H", "Fe", "Fe", "Si", "Si", "Si", "Si", "Fe", "Fe", "Si", "Si", "Si", "Si", "Fe", "Fe", "Si", "Si", "Si", "Si", "Fe", "Fe", "Si", "Si", "Si", "Si"], "cartesian_positions_angstrom": [[1.258, 2.506, -11.859], [1.258, 5.024, -11.859], [4.932, 1.248, -10.441], [4.932, 3.766, -10.442], [2.618, 3.765, -10.443], [2.618, 1.247, -10.443], [1.26, 2.506, -9.159], [1.26, 5.023, -9.156], [2.644, 2.506, -8.054], [4.921, 5.023, -8.047], [4.918, 2.502, -8.054], [2.642, 5.02, -8.047], [2.079, 2.509, -7.06], [0.445, 2.511, -7.059], [0.446, 5.03, -7.052], [2.08, 5.033, -7.053], [0.092, 1.255, -6.247], [2.427, 1.257, -6.243], [0.096, 3.77, -6.25], [2.428, 3.769, -6.248], [3.777, 1.255, -5.432], [3.781, 3.781, -5.432], [1.261, 1.254, -5.26], [1.26, 3.775, -5.259], [3.776, 2.517, -4.505], [3.777, 5.037, -4.499], [1.261, 5.033, -4.404], [1.256, 2.512, -4.409], [2.518, 2.518, -3.561], [2.518, 0.0, -3.561], [0.0, 2.518, -3.561], [0.0, 0.0, -3.561], [2.518, 3.777, -2.67], [2.518, 1.259, -2.67], [0.0, 3.777, -2.67], [0.0, 1.259, -2.67], [3.777, 1.259, -1.78], [3.777, 3.777, -1.78], [1.259, 1.259, -1.78], [1.259, 3.777, -1.78], [3.777, 2.518, -0.89], [3.777, 5.036, -0.89], [1.259, 2.518, -0.89], [1.259, 5.036, -0.89], [0.0, 0.0, 0.0], [0.0, 2.518, 0.0], [2.518, 0.0, 0.0], [2.518, 2.518, 0.0], [0.0, 1.259, 0.89], [0.0, 3.777, 0.89], [2.518, 1.259, 0.89], [2.518, 3.777, 0.89], [1.259, 3.777, 1.78], [1.259, 1.259, 1.78], [3.777, 3.777, 1.78], [3.777, 1.259, 1.78], [1.259, 0.0, 2.67], [1.259, 2.518, 2.67], [3.777, 0.0, 2.67], [3.777, 2.518, 2.67], [2.518, 2.518, 3.561], [2.518, 0.0, 3.561], [5.036, 2.518, 3.561], [5.036, 0.0, 3.561], [0.011, 1.259, 4.447], [0.009, 3.778, 4.448], [2.508, 3.776, 4.448], [2.509, 1.257, 4.447], [3.776, 3.777, 5.287], [3.777, 1.261, 5.283], [1.262, 1.258, 5.385], [1.257, 3.777, 5.388], [3.776, 2.518, 6.133], [3.775, 5.038, 6.133], [1.257, 5.035, 6.309], [1.256, 2.518, 6.313], [4.94, 2.513, 7.124], [2.608, 2.525, 7.123], [2.608, 0.004, 7.122], [4.942, -0.007, 7.122], [4.593, 1.254, 7.927], [2.958, 3.782, 7.93], [2.961, 1.263, 7.924], [4.59, 3.772, 7.927], [2.4, 1.262, 8.918], [0.121, 1.253, 8.92], [2.397, 3.777, 8.924], [0.119, 3.772, 8.92], [3.779, 1.258, 10.042], [3.779, 3.776, 10.043], [0.105, 2.518, 11.322], [0.105, 5.036, 11.322], [2.418, 0.001, 11.325], [2.418, 2.518, 11.325], [3.782, 1.256, 12.738], [3.782, 3.774, 12.738], [0.113, 5.034, 14.085], [0.113, 2.516, 14.085], [2.414, 5.035, 14.087], [2.414, 2.517, 14.087], [3.783, 1.255, 15.465], [3.783, 3.773, 15.465], [0.114, 5.033, 16.832], [0.114, 2.515, 16.832], [2.416, 5.034, 16.833], [2.416, 2.516, 16.833], [3.785, 1.254, 18.195], [3.785, 3.772, 18.195], [0.115, 5.032, 19.578], [0.115, 2.514, 19.578], [2.416, 5.033, 19.58], [2.416, 2.515, 19.58]]}, "structure_relaxed_in_r2scan": {"lattice_angstrom": [[5.035, 0.0, 0.0], [0.0, 5.035, 0.0], [-2.517, 1.265, 33.016]], "species": ["Fe", "Fe", "Si", "Si", "Si", "Si", "Fe", "Fe", "H", "H", "H", "H", "C", "C", "C", "C", "C", "C", "C", "C", "C", "C", "C", "C", "C", "C", "C", "C", "C", "C", "C", "C", "C", "C", "C", "C", "C", "C", "C", "C", "C", "C", "C", "C", "C", "C", "C", "C", "C", "C", "C", "C", "C", "C", "C", "C", "C", "C", "C", "C", "C", "C", "C", "C", "C", "C", "C", "C", "C", "C", "C", "C", "C", "C", "C", "C", "C", "C", "C", "C", "C", "C", "C", "C", "H", "H", "H", "H", "Fe", "Fe", "Si", "Si", "Si", "Si", "Fe", "Fe", "Si", "Si", "Si", "Si", "Fe", "Fe", "Si", "Si", "Si", "Si", "Fe", "Fe", "Si", "Si", "Si", "Si"], "cartesian_positions_angstrom": [[1.262, 2.511, -11.997], [1.262, 5.028, -11.997], [4.945, 1.252, -10.581], [4.945, 3.77, -10.581], [2.613, 3.77, -10.58], [2.613, 1.252, -10.58], [1.261, 2.511, -9.31], [1.261, 5.029, -9.308], [2.598, 2.515, -8.052], [4.958, 5.031, -8.047], [4.954, 2.512, -8.051], [2.6, 5.032, -8.052], [2.072, 2.52, -7.06], [0.444, 2.514, -7.06], [0.446, 5.032, -7.054], [2.075, 5.029, -7.059], [0.089, 1.259, -6.246], [2.421, 1.258, -6.25], [0.091, 3.773, -6.244], [2.427, 3.772, -6.243], [3.772, 1.26, -5.436], [3.778, 3.78, -5.43], [1.255, 1.26, -5.257], [1.259, 3.778, -5.256], [3.777, 2.519, -4.506], [3.776, 5.039, -4.505], [1.257, 5.036, -4.405], [1.26, 2.518, -4.407], [2.518, 2.518, -3.561], [2.518, 0.0, -3.561], [0.0, 2.518, -3.561], [0.0, 0.0, -3.561], [2.518, 3.777, -2.67], [2.518, 1.259, -2.67], [0.0, 3.777, -2.67], [0.0, 1.259, -2.67], [3.777, 1.259, -1.78], [3.777, 3.777, -1.78], [1.259, 1.259, -1.78], [1.259, 3.777, -1.78], [3.777, 2.518, -0.89], [3.777, 5.036, -0.89], [1.259, 2.518, -0.89], [1.259, 5.036, -0.89], [0.0, 0.0, 0.0], [0.0, 2.518, 0.0], [2.518, 0.0, 0.0], [2.518, 2.518, 0.0], [0.0, 1.259, 0.89], [0.0, 3.777, 0.89], [2.518, 1.259, 0.89], [2.518, 3.777, 0.89], [1.259, 3.777, 1.78], [1.259, 1.259, 1.78], [3.777, 3.777, 1.78], [3.777, 1.259, 1.78], [1.259, 0.0, 2.67], [1.259, 2.518, 2.67], [3.777, 0.0, 2.67], [3.777, 2.518, 2.67], [2.518, 2.518, 3.561], [2.518, 0.0, 3.561], [5.036, 2.518, 3.561], [5.036, 0.0, 3.561], [0.01, 1.259, 4.446], [0.007, 3.776, 4.453], [2.513, 3.778, 4.448], [2.515, 1.26, 4.451], [3.776, 3.779, 5.294], [3.782, 1.258, 5.289], [1.261, 1.25, 5.386], [1.262, 3.771, 5.39], [3.779, 2.515, 6.135], [3.776, 5.038, 6.141], [1.257, 5.031, 6.32], [1.261, 2.508, 6.315], [4.947, 2.515, 7.123], [2.611, 2.521, 7.125], [2.606, 0.0, 7.129], [4.944, -0.003, 7.13], [4.589, 1.259, 7.936], [2.961, 3.777, 7.944], [2.962, 1.261, 7.936], [4.592, 3.771, 7.941], [2.435, 1.257, 8.929], [0.083, 1.256, 8.928], [2.432, 3.779, 8.937], [0.085, 3.773, 8.934], [3.779, 1.257, 10.172], [3.779, 3.775, 10.174], [0.096, 2.516, 11.447], [0.096, 5.034, 11.447], [2.427, -0.001, 11.447], [2.427, 2.516, 11.447], [3.779, 1.258, 12.862], [3.779, 3.775, 12.862], [0.117, 5.034, 14.198], [0.117, 2.516, 14.198], [2.406, 5.034, 14.199], [2.406, 2.516, 14.199], [3.78, 1.258, 15.576], [3.78, 3.776, 15.576], [0.117, 5.034, 16.941], [0.117, 2.517, 16.941], [2.407, 5.034, 16.941], [2.407, 2.517, 16.941], [3.78, 1.258, 18.305], [3.78, 3.776, 18.305], [0.117, 5.034, 19.683], [0.117, 2.517, 19.683], [2.407, 5.034, 19.683], [2.407, 2.517, 19.683]]}}], "notes_on_the_results": {"notes": ["the search could add or remove atoms at the chemical potentials given, as if from a reservoir, and the interface energy includes what that gained; had the two crystals been their only source, with pure elements left over, the same cells would give 3.37 J/m², or less if those elements reacted in turn"]}, "run_times": ["structure search with the learned potential PET-MAD, 2 runs (112 to 132 atoms): 644 to 990 s each on 16 vCPUs (AMD EPYC, Intel Xeon).", "r²SCAN relaxation in our DFT code (112 atoms): 413 s on 16 vCPUs (Intel Xeon).", "r²SCAN single point in our DFT code (112 atoms): 521 s on 16 vCPUs (Intel Xeon)."]}